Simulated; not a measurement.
{"formula": "CsSbTe2", "space_group": "P2_1/c", "property": "relaxed structure and formation energy", "method": {"name": "r²SCAN+rVV10", "program": "dft"}, "notes": ["A learned potential took the relaxation's first steps, and DFT finished it. No distortion of lower symmetry was looked for, except any that an order of spins or orbitals brings, so the crystal may be unstable against one.", "The values with spin–orbit coupling rest on a further run, with no atom moved. All the others leave it out.", "The hull is built from a list of measured and predicted phases of these elements, in the same method. Most of those were relaxed by a learned potential and then loosely by DFT, which in a few left the potential's cell as it was.", "A label such as Te1 counts that element's sites, in the structure's order.", "The formation energy is relative to bcc Cs, rhombohedral Sb and trigonal Te.", "Without spin–orbit coupling, a narrow gap in r²SCAN+rVV10 of a compound of Sb, Te, Hg or Tl can be too wide as well as too narrow."], "structure": {"cell": {"a": 7.777, "b": 10.88, "c": 8.012, "beta": 102.61}, "sites": [["Cs", "4e", 0.1783, 0.0532, 0.2808], ["Sb", "4e", 0.4116, 0.6702, 0.3688], ["Te", "4e", 0.1586, 0.7533, 0.5398], ["Te", "4e", 0.3269, 0.0761, 0.7919]], "relaxed_in": "r²SCAN+rVV10", "before_relaxation": {"source": "a guess, made by putting other elements into another crystal's structure, and relaxing or resizing it with learned potentials", "space_group": "P2_1/c", "cell": {"a": 8.235, "b": 10.889, "c": 8.044, "beta": 102.46}, "sites": [["Cs", "4e", 0.1759, 0.056, 0.2861], ["Sb", "4e", 0.4023, 0.6667, 0.3641], ["Te", "4e", 0.1641, 0.7467, 0.5426], ["Te", "4e", 0.3239, 0.0808, 0.8013]]}}, "values": {"formation_energy_eV_per_atom": -0.643, "energy_above_hull_meV_per_atom": 0, "cohesive_energy_eV_per_atom": 2.79, "band_gap_eV": 0.97, "gap_is_direct": false, "least_direct_gap_eV": 1.16, "density_g_per_cm3": 5.12, "volume_Å3_per_atom": 41.34, "magnetic_order": "none", "formation_energy_with_spin_orbit_eV_per_atom": -0.638, "band_gap_with_spin_orbit_eV": 0.93, "least_direct_gap_with_spin_orbit_eV": 1.08, "dimensions_of_bonding": 3, "is_polar": false, "nearest_neighbours_Å": {"Sb–Te": 2.78, "Cs–Te": 3.84}, "neighbours": {"Cs": "9 Te at 3.84 to 4.33 Å and 1 Sb at 3.86 Å", "Sb": "4 Te at 2.78 to 3.19 Å [SbTe₄, with angles of 87 to 177°; 1 more Te at 3.81 Å]", "Te1": "2 Sb at 2.78 and 3.04 Å (97° apart) and 4 Cs at 3.84 to 3.91 Å", "Te2": "2 Sb at 2.80 and 3.19 Å (93° apart) and 5 Cs at 4.01 to 4.33 Å"}, "lowest_mixture_of_other_formulas": [{"formula": "Cs3Sb7Te12", "space_group": "Cm", "share_of_atoms": 0.611, "formation_energy_eV_per_atom": -0.417, "structure_is_by_analogy": true}, {"formula": "Cs3SbTe3", "space_group": "P2_13", "share_of_atoms": 0.389, "formation_energy_eV_per_atom": -0.978, "structure_is_by_analogy": true}], "energy_above_that_mixture_meV_per_atom": -8}, "notes_on_the_results": {"notes": ["Through its 4 Te, Sb shares an edge with 1 Sb, and corners with 2 Sb (Sb–Te–Sb 97°). That count leaves out Cs.", "Another structure of this formula, one built by analogy with a form of NaSbTe₂, in space group R-3m, lies 23 meV per atom above the crystal.", "The relaxed crystal is itself among the listed phases, one built by analogy with a form of CsSbSe₂.", "No moments survive from a start with parallel spins.", "The band gap is indirect, from a point near k = (0.02, 0, 0.34) to the zone-boundary point k = (0.5, 0, 0). The least direct gap lies at the zone-boundary point k = (0.5, 0, 0). Here k is in the reciprocal axes of the conventional cell."], "on_the_method": {"known_error": "On compounds with a large volume per atom in our tests, it missed measured formation enthalpies by 0.06 eV per atom and volumes by 1.7% on average. Its competing phases and elements may have used any of our builds. Put on one zero, their energies agreed within 0.13 meV per atom in nine of ten, but about one magnetic run in fifty ended in another state."}}, "run_times": {"relaxation_and_ground_state": ["The learned potential PET-MAD, first guess at the structure, which DFT may not use (16 atoms): 13 s on 4 vCPUs (AMD EPYC).", "r²SCAN+rVV10 single point, 2 runs (16 atoms, 12 k-points): 18 s and 49 s (spin-polarised) on 4 vCPUs (Intel Xeon).", "r²SCAN+rVV10 relaxation, 2 runs (16 atoms): 23 s (60 k-points, 2 steps) and 24 s (12 k-points, 11 steps) on 16 vCPUs (Intel Xeon).", "r²SCAN+rVV10 single point with band energies, 3 runs (16 atoms, 16 k-points): from 14 s (bands at 10 k-points) to 34 s (bands at 70 k-points) on 16 vCPUs (Intel Xeon), summing to 69 s.", "r²SCAN+rVV10+SOC single point with band energies (16 atoms, 12 k-points, bands at 13 k-points): 29 s on 16 vCPUs (Intel Xeon).", "Together these used 44 vCPU-minutes."]}}